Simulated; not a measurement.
{"formula": "Hf2CuGe4", "space_group": "Cmcm", "property": "surface energy and work function", "of": {"face": "(0 1 0)", "termination": "Ge, with Hf at 0.70 Å beneath it as cut"}, "method": {"name": "r²SCAN on a slab", "program": "dft", "known_error": "In our r²SCAN tests, work functions were 0.2 eV too low on average and up to 0.7 (37 faces of 16 crystals), and five elements' mean surface energies within 21% of measurement; compounds' are untested."}, "notes": ["The surface stress is rough: in our test on one face of a metal, it went from 0.8 to 1.9 N/m with the mesh and the thickness.", "The cut breaks 28.2 Hf–Ge (3.13 Å), 14.1 Ge–Ge (2.60 Å) and 14.1 Hf–Hf (3.70 Å) bonds per nm², for the two new faces together.", "The slab is bare and stoichiometric. A learned potential (PET-OMat) chose its cut and starting positions, from which r²SCAN relaxed it. A reconstruction may have been missed, and no other thickness was tried.", "The values leave out spin–orbit coupling."], "structure": {"cell": {"a": 3.775, "b": 33.228, "c": 3.754}, "sites": [["Hf", "4c", 0, 0.0479, 0.25], ["Hf", "4c", 0, 0.3222, 0.25], ["Cu", "4c", 0, 0.7499, 0.25], ["Ge", "4c", 0, 0.2024, 0.25], ["Ge", "4c", 0, 0.473, 0.25], ["Ge", "4c", 0, 0.6132, 0.25], ["Ge", "4c", 0, 0.8865, 0.25]], "relaxed_in": "r²SCAN", "starting_structure": "a measured one from the Crystallography Open Database", "slab": {"atoms": 14, "thickness_A": 16.6, "surface_cell": {"a": 3.75, "b": 3.77, "gamma": 90.0}}}, "values": {"surface_energy_J_per_m2": 1.32, "work_function_eV": 4.29, "tensile_surface_stress_averaged_over_directions_N_per_m": 1.3, "outer_atoms_move_out_from_slab_middle_A": {"Ge": -0.09}}, "ground_state": {"method": "r²SCAN", "program": "dft", "energy_above_hull_meV_per_atom": 0, "magnetic_order": "none"}, "run_times": {"this_property": ["The learned potential PET-OMat, first guess at the structure, which DFT may not use (14 atoms): 11 s on 4 vCPUs (AMD EPYC).", "The learned potential PET-OMat, screening and relaxations of candidate slabs, 4 runs (at most 112 atoms): from 22 s (1 face) to 6.3 min (15 faces) on 16 vCPUs, summing to 8.3 min.", "r²SCAN relaxation in a fixed cell, 3 runs (cell with vacuum): from 17 s (14 atoms, 100 k-points, 5 steps) to 2.3 min (42 atoms, 30 k-points, 7 steps) on 16 vCPUs (AMD EPYC), summing to 4.8 min.", "r²SCAN single point, 5 runs: from 17 s (14 atoms, 225 k-points, cell with vacuum) to 92 s (42 atoms, 60 k-points, cell with vacuum) on 16 vCPUs (AMD EPYC), summing to 4.9 min.", "r²SCAN single point (14 atoms, 900 k-points): 3.3 min on 4 vCPUs (Intel Xeon Platinum 8488C).", "Together these used 5.0 vCPU-hours.", "These runs were for 3 cuts of its faces together."]}}